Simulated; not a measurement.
{"formula": "ScPdAuGa", "space_group": "F-43m", "property": "Bader charges", "method": {"name": "r²SCAN, with Bader's analysis of the density", "program": "our DFT code", "known_error": "In our tests on over 100 crystals, our DFT code's and VASP's mean charges of an element differed by 0.01 e in the median, and by about 0.3 e at most, in perchlorates, where our DFT code's match a calculation with all the electrons."}, "notes": ["A Bader charge is not an oxidation state: in a salt it's usually smaller, and in an alloy it also counts how the atoms share the space.", "Our own script averages the atoms' charges, and gives any maximum of the density on a bond between two like atoms of a non-metal or metalloid to those atoms.", "Electrons between the atoms, as in an electride, count as an atom's unless the density has a maximum there.", "The values leave out spin–orbit coupling."], "values": {"mean_charges_e": {"Sc": 1.65, "Pd": -0.82, "Au": -1.14, "Ga": 0.3}, "mean_basin_volumes_Å3": {"Sc": 10.1, "Pd": 19.7, "Au": 22.6, "Ga": 14.6}}, "structure": {"cell": {"a": 6.449}, "sites": [["Sc", "4a", 0, 0, 0], ["Pd", "4c", 0.25, 0.25, 0.25], ["Au", "4d", 0.75, 0.75, 0.75], ["Ga", "4b", 0.5, 0.5, 0.5]], "relaxed_in": "r²SCAN", "starting_structure": "a calculated one from the Open Quantum Materials Database"}, "ground_state": {"method": "r²SCAN", "program": "our DFT code", "energy_above_hull_meV_per_atom": 90, "magnetic_order": "none"}, "run_times": {"this_property": ["Our DFT code, r²SCAN single point with Bader charges (4 atoms, 15×15×15 k-mesh): 19 s on 4 vCPUs (Intel Xeon)."]}}